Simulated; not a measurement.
{"formula": "La4Ag2In5", "space_group": "P2/m", "property": "Bader charges", "method": {"name": "r²SCAN, with Bader's analysis of the density", "program": "our DFT code", "known_error": "In our tests on over 100 crystals, our DFT code's and VASP's mean charges of an element differed by 0.01 e in the median, and by about 0.3 e at most, in perchlorates, where our DFT code's match a calculation with all the electrons."}, "notes": ["Sites are numbered by element in the order of the structure's list, and are given only where an element's atoms differ by 0.05 e or more.", "A Bader charge is not an oxidation state: in a salt it's usually smaller, and in an alloy it also counts how the atoms share the space.", "Our own script averages the atoms' charges, and gives any maximum of the density on a bond between two like atoms of a non-metal or metalloid to those atoms.", "Electrons between the atoms, as in an electride, count as an atom's unless the density has a maximum there."], "caution": "The crystal's structure or ground state is in some doubt; see the notes after the results.", "values": {"mean_charges_e": {"La": 1.27, "Ag": -0.87, "In": -0.67}, "charges_of_unlike_sites_e": {"In1": -0.56, "In2": -0.7, "In3": -0.7}, "mean_basin_volumes_Å3": {"La": 24.9, "Ag": 25.8, "In": 31.4}}, "structure": {"cell": {"a": 8.039, "b": 3.688, "c": 10.42, "beta": 94.38}, "sites": [["La", "2m", 0.2314, 0, 0.5546], ["La", "2m", 0.335, 0, 0.1201], ["Ag", "2n", 0.4414, 0.5, 0.3669], ["In", "1b", 0, 0.5, 0], ["In", "2n", 0.0606, 0.5, 0.2952], ["In", "2n", 0.3025, 0.5, 0.8352]], "relaxed_in": "r²SCAN", "starting_structure": "a calculated one from the Alexandria database"}, "ground_state": {"method": "r²SCAN", "program": "our DFT code", "energy_above_hull_meV_per_atom": 114, "magnetic_order": "ferromagnetic", "kind_of_order_is_decided_in_this_method": false}, "notes_on_the_results": {"notes": ["The remaining notes are on the crystal's structure and ground state.", "The magnetic order is undecided, since the lowest states are too close to rank with confidence. DFT often gives a metal weak moments that the real one lacks, so this one's may not be real."]}, "run_times": {"this_property": ["Our DFT code, r²SCAN single point with Bader charges (11 atoms, 280 k-points, spin-polarised): 88 s on 16 vCPUs (Intel Xeon)."]}}